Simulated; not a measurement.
{"formula": "NaCdZn2F8", "space_group": "I-4", "property": "magnetic ground state among collinear orders", "method": {"name": "r²SCAN", "program": "dft", "known_error": "On oxides and halides that come out as metals without a U in our tests, it told rightly whether a magnet has a net moment or is an antiferromagnet in 25 of 44, and gave moments to 32 of 38 that have no magnetic order. Its competing phases and elements may have used any of our builds. Put on one zero, their energies agreed within 0.13 meV per atom in nine of ten, but about one magnetic run in fifty ended in another state."}, "notes": ["The moments are spins alone, and a site's is that within a sphere whose radius is about 0.4 of its atom's shortest bond.", "A label such as Zn1 counts that element's sites, in the structure's order.", "Without a U, r²SCAN can turn an insulating oxide or halide with moments into a metal.", "r²SCAN can give a metal moments that are too large, or that the real one lacks, and can choose the wrong order."], "caution": "Some of these results are doubtful; see the notes after them.", "structure": {"cell": {"a": 5.245, "c": 10.768}, "sites": [["Na", "2a", 0, 0, 0], ["Cd", "2c", 0, 0.5, 0.25], ["Zn", "2b", 0, 0, 0.5], ["Zn", "2d", 0, 0.5, 0.75], ["F", "8g", 0.1778, 0.2582, 0.4153], ["F", "8g", 0.189, 0.7548, 0.8319]], "relaxed_in": "r²SCAN", "starting_structure": "a calculated one from the Alexandria database"}, "values": {"magnetic_order": "ferromagnetic", "kind_of_order_is_decided_in_this_method": false, "net_moment_μB_per_formula_unit": 1.0, "magnetisation_T": 0.079, "site_moments_μB": {"Zn1": 0.14, "Zn2": 0.12, "F1": 0.1, "F2": 0.08}, "spin_polarisation_at_fermi_level_percent": -100, "whole_band_gap_of_the_insulating_spin_eV": 5.46, "list_of_orders": [{"order": "parallel spins", "energy_meV_per_magnetic_atom": 0}, {"order": "no moments", "energy_meV_per_magnetic_atom": 44}]}, "ground_state": {"method": "r²SCAN", "program": "dft", "energy_above_hull_meV_per_atom": 72}, "notes_on_the_results": {"notes": ["A rougher run with slight opposed spins ended close enough in energy to parallel spins that those may not be the lowest, so the kind of order isn't decided.", "By their coarse meshes of k-points, the list's energies can be several meV off.", "The polarisation is averaged over about 0.1 eV, and is negative since it favours the minority spin.", "This is the lowest state found from seven collinear starts. The list's distances and energies, per Zn, are from rougher runs with fewer k-points, on the structure relaxed from parallel spins. With the full k-points, and relaxed only where that promised a gain, the best other state lies 44 meV per Zn higher. One rougher run, whose opposed spins are slight within the atomic spheres, ended 9.2 meV per Zn above parallel spins, and isn't counted among the other states. So parallel spins may lead by less or not at all.", "The ground state's Fermi level lies about 0.2 eV below a gap of about 5.0 eV, with 1 hole between them for every 12 atoms. It is a half-metal, with its gap in the majority spin."]}}